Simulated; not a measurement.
{"formula": "La7RuPt4", "space_group": "Cm", "property": "plasma frequency and Fermi velocity", "method": {"name": "r²SCAN", "program": "The DFT code and BoltzTraP2 26.3.1", "known_error": "In our tests on 28 metals, its plasma frequencies missed the measured ones by 13% in the median and were mostly too high, most of all in the magnets Fe and FeSn, at 1.7 and 2.6 times the measured."}, "notes": ["BoltzTraP2 interpolated the bands from 3692 irreducible k-points. The sums over the Fermi surface are at 300 K, without spin–orbit coupling. The plasma frequency is Drude's, unscreened. All electrons are taken to have one mean free path λ, which isn't calculated. Correlations that make electrons heavier are left out."], "structure": {"cell": {"a": 13.884, "b": 4.142, "c": 12.629, "beta": 105.9}, "sites": [["La", "2a", 0, 0, 0], ["La", "2a", 0.0692, 0, 0.307], ["La", "2a", 0.2296, 0, 0.8682], ["La", "2a", 0.3803, 0, 0.4098], ["La", "2a", 0.4741, 0, 0.7251], ["La", "2a", 0.686, 0, 0.578], ["La", "2a", 0.7633, 0, 0.1367], ["Ru", "2a", 0.6237, 0, 0.9393], ["Pt", "2a", 0.0306, 0, 0.5416], ["Pt", "2a", 0.4235, 0, 0.1745], ["Pt", "2a", 0.725, 0, 0.3594], ["Pt", "2a", 0.8468, 0, 0.7857]], "relaxed_in": "r²SCAN", "starting_structure": "a calculated one from the Alexandria database"}, "values": {"plasma_frequency_eV": 2.35, "rms_fermi_velocity_1e5_m_per_s": 2.95, "resistivity_times_mean_free_path_1e-16_ohm_m2": 28.0, "lowest_plasma_frequency_eV": 2.16, "highest_plasma_frequency_eV": 2.61, "resistivity_times_mean_free_path_along_best_axis_1e-16_ohm_m2": 23.2, "resistivity_times_mean_free_path_along_worst_axis_1e-16_ohm_m2": 31.7}, "ground_state": {"method": "r²SCAN", "program": "dft", "energy_above_hull_meV_per_atom": 26, "magnetic_order": "none"}, "notes_on_the_results": {"notes": ["The plasma frequency is 2.61 eV at 5° from the normal to the ab plane, 2.24 at 5° from a and 2.16 along b, with a root mean square of 2.35. On their own k-mesh, these sums have 0.71 states per eV and atom at the Fermi level.", "The resistivity times λ is 23.2 × 10⁻¹⁶ Ω m² at 3° from the normal to the ab plane, 30.6 at 3° from a and 31.7 along b, with a harmonic mean of 28.0."]}, "run_times": {"this_property": ["r²SCAN single point with band energies, 13 runs (12 atoms, 120 k-points): from 25 s (bands at 64 k-points) to 2.2 min (bands at 923 k-points) on 16 vCPUs (AMD EPYC), summing to 18 min.", "BoltzTraP2, band interpolation and Boltzmann transport, 4 runs (12 atoms, 7 bands): from 3 s (64 irreducible k-points) to 8 s (1,334 irreducible k-points) on 4 vCPUs (Intel Xeon), summing to 17 s.", "BoltzTraP2, band interpolation and Boltzmann transport (12 atoms, 7 bands, 3,692 irreducible k-points): 32 s on 32 vCPUs (Intel Xeon).", "Together these used 5.1 vCPU-hours."]}}